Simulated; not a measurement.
{"step": "CH2CCH* → CHCCH* + H*", "face": "Mo(110)", "about": "Part of a network of reactions for the thermal atomic layer deposition of Mo on itself. The slab was cut from the crystal at rev-vdW-DF2's lattice (a = 3.149 Å), and is 6.7 Å thick, with its lowest 50% of atoms held. In rev-vdW-DF2's tests of this slab with Cl, CO and an adatom, a finer k-mesh than the energies' moved an energy of adsorption by up to 0.03 eV (1.5%), a wider cell (where the site was the same) by 0.02 eV (0.8%), and more held layers by 0.02 eV (0.9%), where the percentages are of those energies' mean size. ", "method": "Plane-wave PAW DFT in our DFT code. rev-vdW-DF2 made the structures and vibrations, from starts that learned potentials proposed, and r²SCAN+rVV10, optB88-vdW and RPBE are single points on those structures. optB88-vdW is close kin to rev-vdW-DF2, so their agreement shows little, and RPBE has no dispersion, so it binds large fragments too weakly. A star marks what is adsorbed. Each fragment is alone in its cell on a clean face, where a film that grows is crowded and rough. Energies are electronic, with no zero-point energy unless they say so. The slab is Mo64, with its lowest 32 atoms held, in a cell of 1.12 nm² by 22.5 Å, with a dipole correction. Its k-mesh is 2×2 shifted for structures and 3×3 for energies, which are extrapolated from a Gaussian smearing of 0.2 eV. Each energy had a search for lower electronic states. rev-vdW-DF2's also tested for a magnet, and the other methods have spin only where it found one. Wavenumbers are with the slab held still, so by the reduced mass the stretch of a bond to one of its atoms is too low, by up to about half where that atom is much the lighter. Reactants and products are each at their lowest found, and apart, from runs that aren't among those timed here. Atoms count as bonded within 1.22 times the sum of their covalent radii plus 0.1 Å, and hollows of different stacking aren't told apart.", "search": "The learned potential PET-MAD began 18 scans and 40 guesses with the bonds half made, and refined the lowest, which it also tried at 24 other places. Another learned potential climbed from 32 copies of the lowest tops. DFT tried 1 of the lowest paths, and a lower one may exist. Moves between sites and conformers are taken to be faster than the step. One calculator jumped between all these structures, which is the likely cause of any warning on its trajectory's energy.", "known_errors": ["Against 15 barriers of small molecules on Ru, Rh, Ir and NiAl, derived from measurements (three are those of functionals that match molecular beams, one of them RPBE), the mean absolute error was 0.41 eV (46% of the mean size) in rev-vdW-DF2, 0.50 (55%) in r²SCAN+rVV10, 0.35 (39%) in optB88-vdW and 0.16 (18%) in RPBE. On average rev-vdW-DF2 put the 7 from the gas 0.56 eV (77%) too low, the 5 splittings on the surface 0.29 eV (31%) too low and the 3 recombinations 0.28 eV (22%) too high. In rev-vdW-DF2, 29 differences between them of over 0.2 eV (0.87 on average) were 58% off, and 86% had the right sign. So rev-vdW-DF2 missed our pass mark (0.2 eV and 25%, with differences under 50% off and 85% right in sign). RPBE met it. Trends between faces are barely tested. No measured case had a halogen, a precursor or a large ligand, or was on Mo or a silicide.", "A random 162 steps were searched again on PET-MAD alone, about three times as hard and from another seed. In rev-vdW-DF2 its top was over 0.1 eV lower (about 14% of a typical barrier) in 24, and that much higher in 11. Only 10 of the lower ones were converged saddles that lead to the products, and those were at most 0.5 eV lower.", "As a test of the program alone, VASP made r²SCAN+rVV10 single points on the same structures for 1099 steps of smaller fragments without spin. Its barriers differed from our DFT code's by a mean 0.004 eV (0.6% of their mean size), and by at most 0.03."], "outcome": "The top is a saddle that was converged on DFT's forces, with a negative curvature along its mode. DFT relaxations from its two sides gave the structures before and after it. Those could stop at 0.05 eV/Å, so either may be a shelf and no true minimum.", "top_above_the_reactants_eV": {"rev-vdW-DF2": 0.69, "r²SCAN+rVV10": 0.66, "optB88-vdW": 0.81, "RPBE": 0.85, "range": "0.19 eV, 25% of their mean size (0.15 eV without RPBE)"}, "reaction_energy_eV": {"rev-vdW-DF2": -0.33, "r²SCAN+rVV10": -0.42, "optB88-vdW": -0.25, "RPBE": -0.17, "range": "0.25 eV, 85% of their mean size (0.17 eV without RPBE)", "signs": "agree"}, "rates": {"about": "By transition-state theory, at kT/h over the highest in free energy of the top and the two sides, with no tunnelling, diffusion or count of equivalent paths. Where two fragments meet, a constant is per site, and is to be multiplied by both coverages. The adsorbate's atoms vibrate harmonically on a rigid slab, with imaginary modes and those under 50 cm⁻¹ raised to that, which understates the entropy of what is loosely bound.", "°C": [200, 300, 400], "forward": {"rev-vdW-DF2_zero_point_change_to_the_top_eV": -0.17, "rev-vdW-DF2_prefactor_over_the_top_at_300_°C_per_s": "4.9e+12", "log10_rate_constant_per_s": {"rev-vdW-DF2": [7.1, 8.1, 8.8], "r²SCAN+rVV10": [7.4, 8.4, 9.1], "optB88-vdW": [5.9, 7.1, 8.0], "RPBE": [5.4, 6.7, 7.6], "range": [2.0, 1.7, 1.5], "range_without_RPBE": [1.5, 1.3, 1.1]}}, "backward": {"rev-vdW-DF2_zero_point_change_to_the_top_eV": -0.03, "rev-vdW-DF2_prefactor_over_the_top_at_300_°C_per_s": "1.1e+13", "log10_rate_constant_per_s": {"rev-vdW-DF2": [2.4, 4.3, 5.6], "r²SCAN+rVV10": [1.7, 3.7, 5.2], "optB88-vdW": [2.0, 4.0, 5.4], "RPBE": [2.4, 4.3, 5.6], "range": [0.7, 0.6, 0.4], "range_without_RPBE": [0.7, 0.6, 0.4]}}}, "in_rev-vdW-DF2": {"apart": {"CH2CCH*": "C to 3 Mo (×2); C to 1 Mo", "CHCCH*": "C to 3 Mo (×3)", "H*": "H to 3 Mo"}, "along_the_path": {"before": {"eV_against_the_top_on_the_structures_mesh": -0.4, "parting_C4–H5_Å": 1.1, "bonded": "C to 3 Mo (×2); C to 1 Mo"}, "top": {"eV_against_the_top_on_the_structures_mesh": 0.0, "parting_C4–H5_Å": 1.44, "bonded": "C to 3 Mo (×3); H to 1 Mo"}, "after": {"eV_against_the_top_on_the_structures_mesh": -0.89, "parting_C4–H5_Å": 2.89, "bonded": "C to 3 Mo (×3); H to 3 Mo"}}, "at_the_top": {"bonds_to_the_slab_Å": {"C1–Mo(s)": [2.17, 2.27, 2.31], "C3–Mo(s)": [2.13, 2.16, 2.29], "C4–Mo(s)": [2.25, 2.3, 2.48], "H5–Mo(s)": [1.92]}, "own_bonds_Å": {"C1–H2": 1.1, "C1–C3": 1.44, "C3–C4": 1.45, "C4–H6": 1.1}, "bader_charge_e": -1.65, "bader_charges_e": {"C1": -0.59, "H2": 0.06, "C3": -0.57, "C4": -0.48, "H5": -0.15, "H6": 0.09}, "work_function_eV": {"clean": 4.84, "with_it": 4.5}, "d_band_centre_of_the_bonded_atoms_when_clean_eV": -0.21, "largest_move_of_a_slab_atom_Å": 0.17, "wavenumbers_cm-1": "908i 220 299 336 381 435 483 523 694 725 762 904 930 1038 1205 1361 2944 3012", "structure_Å": "C1 0.00 0.00 1.56; H2 0.45 -0.15 2.56; C3 -1.05 0.98 1.43; C4 -1.00 2.41 1.68; H5 -2.13 3.22 1.31; H6 -0.88 2.81 2.70; Mo(s) 1.25 -0.92 0.04; Mo(s) 0.43 1.73 0.09; Mo(s) -1.52 -0.81 0.09; Mo(s) -2.53 1.79 0.09; Mo(s) -0.65 4.25 0.06"}}, "run_times": ["a search for a fragment's poses with the learned potential PET-MAD (70 atoms): 147 s on 16 vCPUs (Intel Xeon).", "a search for a step's saddles with the learned potential PET-MAD (70 atoms): 483 s on 16 vCPUs (AMD EPYC).", "rev-vdW-DF2 search for a saddle and its ends in our DFT code, with the learned potential PET-MAD choosing the steps (70 atoms): 368 s on 16 vCPUs (AMD EPYC).", "rev-vdW-DF2 relaxation of a slab in our DFT code (64 atoms): 29 s on 16 vCPUs (AMD EPYC).", "rev-vdW-DF2 single point on a slab in our DFT code, with a search for lower electronic states, 3 runs (64 to 70 atoms): 19 to 242 s each on 16 vCPUs (AMD EPYC).", "r²SCAN+rVV10 single point on a slab in our DFT code, with a search for lower electronic states, 2 runs (64 to 70 atoms): 123 to 128 s each on 16 vCPUs (AMD EPYC).", "optB88-vdW single point on a slab in our DFT code, with a search for lower electronic states, 2 runs (64 to 70 atoms): 37 to 41 s each on 16 vCPUs (AMD EPYC).", "RPBE single point on a slab in our DFT code, with a search for lower electronic states, 2 runs (64 to 70 atoms): 32 to 33 s each on 16 vCPUs (AMD EPYC).", "searches for saddles and their ends with a learned potential, and not DFT (70 atoms): 19 s on one shared H100.", "rev-vdW-DF2 force constants of an adsorbate by finite differences in our DFT code (70 atoms): 409 s on 16 vCPUs (AMD EPYC)."]}